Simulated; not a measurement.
{"reaction": "Ge(OtBu)4 → Ge(OtBu)3 + OtBu", "what": "Loss of OtBu from tetrakis(tert-butoxy)germane as a radical, in the gas", "ligands": {"OtBu": "tert-butoxo"}, "about": "Each species is calculated as one uncharged molecule in vacuum, in its lowest form found, whatever its form in a real solid, liquid or vapour. Molecules are chosen to fill series, and some have never been made.", "series": ["Loss of OtBu from M(OtBu)4 as a radical, in the gas", "Loss of X from GeX4 as a radical, in the gas", "Loss of OtBu from Ge(OtBu)Z3 as a radical, in the gas"], "method": {"program": "The DFT code, in Gaussian basis sets, with all electrons and scalar relativity (X2C).", "structures": "Shapes, conformers and spins were searched with the learned potential OrbMol-v2. The lowest few of each spin were then relaxed in PBE0-D3(BJ), which also gave the harmonic vibrations. That used x2c-TZVPPall on C and H, and the energies' basis on other atoms.", "energies": "Single points on those structures, each with a search for lower electronic states, in x2c-TZVPPall (quadruple zeta from K on) with added diffuse functions, and with no counterpoise correction. Open shells are unrestricted, and so is a singlet where that lowers it. Each species has the spin that is lowest in ωB97M-V, which is the main method. ωB97M(2) is a double hybrid.", "thermal_terms": "An ideal gas at 1 bar, of rigid rotors with PBE0-D3(BJ)'s unscaled harmonic vibrations. The entropy of modes under about 100 cm⁻¹ is damped by Grimme's formula. Only one conformer counts, so entropies and free energies of floppy molecules are rough. All the methods share these terms, and the spin–orbit shift.", "charges_and_bond_orders": "Intrinsic charges and spin populations come from the DFT code's own form of intrinsic atomic orbitals, and bond orders are Wiberg–Mayer indices in similar orbitals.", "spin_orbit_coupling": "Only degenerate radicals' first-order lowering is counted, from their PBE0 orbitals, or for a free atom from the DFT code's built-in PBE atom."}, "check_against_measurements": "This reaction counts as unchecked, as the check had too few cases like it. On 36 measured main-group bond enthalpies (nearly all to H, halogens or alkyls, and none of them to Ga or In), ωB97M-V is off by a mean of 10 kJ/mol (3.1%), and passes the marks that were set beforehand.", "check_of_the_search": "Of 139 random reactions that were searched again, with 2.5 times the effort and other random starts, 0 of 263 species and 2 of 32 saddles came out over 4 kJ/mol lower. The largest fall in a barrier was 41 kJ/mol (13%). The reaction enthalpies moved by a mean of 0.1 kJ/mol (0.04%). That leaves out 1 whose repeat hadn't ended.", "products_less_reactants": {"enthalpy_at_298_K_kJ_per_mol": {"ωB97M-V": 394.6, "PBE0-D3(BJ)": 370.8, "r²SCAN-D4": 360.5, "ωB97M(2)": 401.7}, "agreement": "The 4 values agree on its sign. They span 41 kJ/mol, or 10% of ωB97M-V's.", "its_parts_kJ_per_mol": {"ωB97M-V electronic energy": 406.9, "spin–orbit shift": -0.8, "PBE0-D3(BJ) zero-point energy": -13.9, "heating to 298 K": 2.3}, "PBE0-D3(BJ)_entropy_at_298_K_J_per_mol_K": 222, "ωB97M-V_Gibbs_energy_at_1_bar_kJ_per_mol": {"298 K": 328, "500 K": 282, "700 K": 235}, "D3(BJ)_dispersion's_part_of_PBE0's_value_kJ_per_mol": 32.1}, "the_broken_bond_in_PBE0-D3(BJ)": {"ligand": "OtBu", "distances_Å": {"Ge–O": 1.751}, "bond_order": 0.79, "relaxed_force_constant_N_per_m": 396, "ligand's_intrinsic_charge_e": -0.4, "ligand's_Bader_charge_e": -0.63, "electronic_energy_to_part_the_unrelaxed_fragments_kJ_per_mol": 399, "their_relaxation_afterwards_kJ_per_mol": {"the rest": -11, "the ligand": -6}}, "ceilings_on_the_rate": {"method": "A rough ceiling, as no path was searched: the equilibrium constant, times the rate at which the two products would rejoin if every collision of hard spheres 5 Å across did so, and at most kT/h. A barrier to rejoining, a change of spin or the need to line up makes the real rate lower, perhaps by powers of ten. It's the forward rate alone, in the high-pressure limit, so a small molecule at a reactor's pressure can be far slower, and a surface far faster. The rates aren't checked against measurements, and an error of 10 kJ/mol changes one 8-fold at 300 °C. The methods share their entropies, whose error can be tenfold too, and isn't in the spread.", "200 °C": {"log10_of_the_rate_per_s": {"ωB97M-V": -22.1, "PBE0-D3(BJ)": -19.4, "r²SCAN-D4": -18.3, "ωB97M(2)": -22.9}, "spread_across_methods_in_powers_of_ten": 4.6, "in_ωB97M-V": {"set_by": "the products' parting", "ΔH_kJ_per_mol": 393, "log10_of_the_prefactor_of_exp(−ΔH/RT)_per_s": 21.4}}, "300 °C": {"log10_of_the_rate_per_s": {"ωB97M-V": -14.5, "PBE0-D3(BJ)": -12.3, "r²SCAN-D4": -11.3, "ωB97M(2)": -15.1}, "spread_across_methods_in_powers_of_ten": 3.8, "in_ωB97M-V": {"set_by": "the products' parting", "ΔH_kJ_per_mol": 392, "log10_of_the_prefactor_of_exp(−ΔH/RT)_per_s": 21.3}}, "400 °C": {"log10_of_the_rate_per_s": {"ωB97M-V": -9.1, "PBE0-D3(BJ)": -7.3, "r²SCAN-D4": -6.5, "ωB97M(2)": -9.7}, "spread_across_methods_in_powers_of_ten": 3.2, "in_ωB97M-V": {"set_by": "the products' parting", "ΔH_kJ_per_mol": 391, "log10_of_the_prefactor_of_exp(−ΔH/RT)_per_s": 21.3}}}, "species": [{"species": "Ge(OtBu)4", "name": "tetrakis(tert-butoxy)germane", "formula": "C16H36GeO4", "spin": "singlet", "starts_relaxed": {"by the learned potential": 48, "by DFT, until clearly higher": 2}, "in_PBE0-D3(BJ)": {"bonds_to_the_centre": [{"ligand": "OtBu", "count": 4, "distances_Å": {"Ge–O": 1.751}, "bond_order": 0.79, "relaxed_force_constant_N_per_m": 396, "ligand's_intrinsic_charge_e": -0.4}], "angles_degrees": {"O–Ge–O": [107, 114]}, "centre's_charge_e": {"intrinsic": 1.6, "Bader": 2.5}, "dipole_moment_D": 0.01, "highest_filled_level_eV": -7.69, "orbital_gap_eV": 7.43, "zero_point_energy_kJ_per_mol": 1325.8, "entropy_at_298_K_J_per_mol_K": 731, "strongest_harmonic_infrared_bands_[cm⁻¹,km/mol]": [[992, 784], [1215, 502], [1391, 155], [3051, 208], [3136, 362]], "atoms_Å": "Ge 0.000 0.000 0.000; C 2.989 -1.471 1.115; C 1.565 -1.958 1.336; C 1.429 -2.614 2.700; C 1.153 -2.929 0.241; O 0.688 -0.824 1.383; H 3.273 -0.775 1.907; H 3.071 -0.961 0.155; H 3.689 -2.310 1.128; H 0.402 -2.947 2.860; H 1.686 -1.903 3.486; H 2.092 -3.477 2.781; H 0.118 -3.247 0.375; H 1.248 -2.472 -0.746; H 1.791 -3.814 0.263; C -2.636 -1.238 1.221; C -2.630 -1.036 -0.287; C -3.444 0.192 -0.668; C -3.168 -2.273 -0.986; O -1.294 -0.880 -0.785; H -2.255 -0.355 1.737; H -2.018 -2.093 1.498; H -3.654 -1.419 1.572; H -3.027 1.084 -0.200; H -3.431 0.327 -1.751; H -4.482 0.080 -0.348; H -4.204 -2.459 -0.700; H -2.570 -3.147 -0.722; H -3.124 -2.141 -2.068; C 2.467 1.138 -2.964; C 1.115 0.584 -2.547; C 0.763 -0.647 -3.368; C 0.041 1.652 -2.689; O 1.283 0.196 -1.176; H 3.242 0.384 -2.821; H 2.457 1.432 -4.015; H 2.722 2.011 -2.360; H -0.186 -1.067 -3.033; H 0.681 -0.393 -4.427; H 1.539 -1.406 -3.256; H -0.937 1.266 -2.395; H 0.272 2.518 -2.068; H -0.027 1.980 -3.728; C -0.305 1.940 2.917; C -0.047 2.416 1.495; C -0.726 3.753 1.246; C 1.446 2.525 1.226; O -0.676 1.507 0.580; H 0.146 0.960 3.075; H -1.378 1.865 3.097; H 0.117 2.641 3.640; H -1.802 3.662 1.400; H -0.552 4.081 0.220; H -0.340 4.514 1.926; H 1.947 1.571 1.403; H 1.632 2.826 0.195; H 1.894 3.267 1.889"}}, {"species": "Ge(OtBu)3", "name": "tris(tert-butoxo)germanium", "formula": "C12H27GeO3", "spin": "doublet", "⟨S²⟩_in_ωB97M-V": 0.754, "starts_relaxed": {"by the learned potential": 48, "by DFT, until clearly higher": 2}, "in_PBE0-D3(BJ)": {"bonds_to_the_centre": [{"ligand": "OtBu", "count": 3, "distances_Å": {"Ge–O": 1.781}, "bond_order": 0.84, "relaxed_force_constant_N_per_m": 324, "ligand's_intrinsic_charge_e": -0.38}], "angles_degrees": {"O–Ge–O": [106]}, "centre's_charge_e": {"intrinsic": 1.13, "Bader": 1.79}, "centre's_intrinsic_spin_population": 0.59, "dipole_moment_D": 0.68, "highest_filled_level_eV": -5.93, "orbital_gap_eV": 3.16, "zero_point_energy_kJ_per_mol": 990.8, "entropy_at_298_K_J_per_mol_K": 631, "strongest_harmonic_infrared_bands_[cm⁻¹,km/mol]": [[631, 116], [974, 545], [1211, 430], [1389, 134], [3135, 248]], "atoms_Å": "Ge 0.000 0.000 0.000; C -1.174 2.065 2.070; C -1.811 2.111 0.688; C -3.172 1.430 0.703; C -1.933 3.549 0.213; O -0.985 1.457 -0.280; H -1.097 1.034 2.427; H -0.177 2.509 2.046; H -1.780 2.621 2.788; H -3.613 1.456 -0.295; H -3.071 0.389 1.011; H -3.849 1.938 1.393; H -0.952 4.026 0.192; H -2.586 4.122 0.875; H -2.350 3.577 -0.795; C 1.442 -1.025 -3.640; C 0.746 0.006 -2.766; C -0.479 0.571 -3.471; C 1.713 1.123 -2.396; O 0.316 -0.708 -1.603; H 0.760 -1.844 -3.869; H 1.773 -0.575 -4.578; H 2.312 -1.434 -3.123; H -1.171 -0.236 -3.718; H -0.193 1.077 -4.395; H -0.993 1.282 -2.824; H 2.085 1.619 -3.294; H 1.216 1.876 -1.780; H 2.567 0.721 -1.847; C 0.632 -2.910 1.030; C -0.849 -2.570 0.940; C -1.568 -3.010 2.205; C -1.473 -3.217 -0.288; O -1.048 -1.155 0.861; H 0.770 -3.985 1.155; H 1.154 -2.610 0.118; H 1.088 -2.404 1.884; H -2.621 -2.728 2.155; H -1.124 -2.532 3.079; H -1.505 -4.093 2.329; H -2.530 -2.954 -0.351; H -0.975 -2.869 -1.193; H -1.389 -4.304 -0.235"}}, {"species": "OtBu", "name": "tert-butoxyl radical", "formula": "C4H9O", "smiles": "CC(C)(C)[O]", "spin": "doublet", "⟨S²⟩_in_ωB97M-V": 0.754}], "run_times": ["search over shapes, conformers and spins, with the learned potential OrbMol-v2, 3 runs (14 to 57 atoms): 17 to 845 s each on 4 vCPUs (AMD EPYC, Intel Xeon).", "PBE0-D3(BJ) relaxations and vibrations, in the DFT code (57 atoms): 730 s on 32 vCPUs (AMD EPYC).", "single points in four functionals, with PBE0's charges and bond orders, in the DFT code (57 atoms): 448 s on 32 vCPUs (AMD EPYC).", "PBE0-D3(BJ) relaxations and vibrations, in the DFT code (43 atoms): 1,502 s on 16 vCPUs (Intel Xeon).", "single points in four functionals, with PBE0's charges and bond orders, in the DFT code (43 atoms): 361 s on 16 vCPUs (AMD EPYC).", "PBE0-D3(BJ) relaxations and vibrations, in the DFT code (14 atoms): 50 s on 4 vCPUs (AMD EPYC).", "single points in four functionals, with PBE0's charges and bond orders, in the DFT code (14 atoms): 85 s on 4 vCPUs (AMD EPYC).", "PBE0-D3(BJ) single points of the two unrelaxed fragments, in the DFT code (43 atoms): 19 s on 16 vCPUs (AMD EPYC)."]}